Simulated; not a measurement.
{"formula": "LaWN3", "space_group": "R3m", "property": "refractive index and optical absorption", "method": {"name": "r²SCAN by independent particles, moved to HSE06's gap, without excitons, local fields, phonons or spin–orbit coupling", "program": "dft", "known_error": "In our tests on 54 crystals with direct gaps over 1.2 eV, it missed the refractive index measured below the gap by 3% on average, while Abbe numbers were about a quarter too high, and absorption near the edge was often only half the measured."}, "notes": ["r²SCAN misplaces the f levels of La, so the transitions from or to them are unreliable.", "The onsets share the error of HSE06's gap. In our tests on 150 semiconductors to which it gave 1 to 4 eV, HSE06 missed the measured gap by 0.3 eV on average, and was up to about 1 eV too narrow in ionic ones.", "Coordinates of k are in the reciprocal axes of the conventional cell.", "The remaining notes are on the crystal's structure and ground state.", "With spin–orbit coupling a gap in r²SCAN is usually too narrow, so it needn't be nearer the real one than the gap without."], "caution": "Some of these results are doubtful; see the notes after them.", "values": {"refractive_index_at_long_wavelengths": 3.21, "electronic_permittivity": 10.3, "refractive_index_at_589_nm": 3.6, "refractive_index_at_589_nm_by_polarisation": {"across c": 3.75, "along c": 3.29}, "birefringence_at_long_wavelengths": 0.344, "birefringence_at_589_nm": 0.462, "abbe_number": null, "onset_of_direct_absorption_at_1_per_μm_eV": 2.72, "onset_above_band_gap_eV": 1.24, "onset_of_direct_absorption_at_10_per_μm_eV": 2.78, "direct_absorption_at_589_nm_per_μm": 0, "efficiency_of_an_ideal_solar_cell_0.5_μm_thick_by_direct_absorption_percent": 3.9}, "structure": {"cell": {"a": 5.669, "c": 7.03}, "sites": [["La", "3a", 0, 0, 0], ["W", "3a", 0, 0, 0.4986], ["N", "9b", 0.1644, 0.8356, 0.2882]], "relaxed_in": "r²SCAN", "starting_structure": "a calculated one from the Materials Project"}, "ground_state": {"method": "r²SCAN", "program": "dft", "energy_above_hull_meV_per_atom": 17, "magnetic_order": "none"}, "notes_on_the_results": {"notes": ["Every transition is moved up by 0.59 eV, which makes the least direct gap 2.72 eV, as in HSE06. The band gap in HSE06 is 1.48 eV, and without phonons nothing is absorbed between the two.", "The transition across r²SCAN's least direct gap, at a point near k = (0, 0.23, 0.04), is allowed: its Kane energy 2|p|²/m is 2.05 eV, as a mean over polarisations (1.8 across c and 2.5 along c).", "Up to 10 eV, the mean ε₂, smoothed by 0.1 eV, has peaks of 17 at 4.0 eV and 8.8 at 8.5 eV.", "The mean index rises by 0.4895 from 656 to 486 nm, for an Abbe number of 5.3, which doesn't count, since the crystal absorbs at or near those wavelengths.", "Sunlight (AM1.5G) offers 29.5 mA/cm² above the band gap of 1.48 eV, of which a film 500 nm thick on a mirror, with no reflection at its front, absorbs 3.8 by direct transitions. With only the radiative loss of a perfect absorber with that gap, a film's efficiency would be 3.9%. With so indirect a gap a real film also absorbs with a phonon's help, as silicon does, and could be far more efficient.", "Spin–orbit coupling, which is left out, narrows the least direct gap by 0.21 eV, and may move the onsets by as much.", "The remaining notes are on the crystal's structure and ground state.", "The crystal lies 17 meV per atom above another structure of this formula, one from the Materials Project in space group R3c.", "At its size, the gap in r²SCAN is typically 20 to 40% too narrow, by our tests, and can be under half the real one."]}, "run_times": {"this_property": ["HSE06 single point with band energies (5 atoms, 256 k-points, bands at 2 k-points): 16 s on 16 vCPUs (AMD EPYC).", "r²SCAN single point with independent-particle optics (5 atoms, 256 k-points, 53 bands, k·p interpolation between the k-points): 16 s on 4 vCPUs (AMD EPYC).", "r²SCAN single point with independent-particle optics (5 atoms, 256 k-points, 1 k-point for the optics, 25 empty bands): 7 s on 4 vCPUs (AMD EPYC).", "Together these used 5.8 vCPU-minutes."]}}